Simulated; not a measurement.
{"formula": "Zn(N3)2", "space_group": "P2_1/c", "property": "Raman spectrum", "method": {"name": "harmonic modes at Γ, from force constants by displacements in r²SCAN+rVV10, and Born charges and Raman tensors by perturbation theory in r²SCAN, with Placzek's formula for a powder's areas at 532 nm and 300 K, off resonance", "program": "The DFT code, with our own scripts for the modes, their symmetries and their areas", "known_error": "In our tests on 40 insulators, half of 110 measured Raman lines were met within 1.4%, and nine in ten within 7%; the line of largest area was the one that is measured strongest in 8 of 10 crystals (whose spectra we took from memory), and no efficiency was set against a measured one."}, "notes": ["Strongest means of largest area. Widths aren't calculated, and a narrow line may stand taller.", "Only a few kinds of bond are examined in naming a mode's motion, so it may also stretch others.", "The remaining notes are on the crystal's structure and ground state.", "r²SCAN makes azides too stable beside N₂. So an azide can seem stable though the real one would release energy by giving off N₂.", "The gap in r²SCAN+rVV10 is typically 20 to 30% too narrow, by our tests."], "caution": "Some of these results are doubtful; see the notes after them.", "values": {"lines_allowed_by_symmetry": 42, "strongest_line_cm-1": 146, "strongest_line_percent_of_area": 13, "strongest_line_efficiency_1e-9_per_cm_per_sr": 180, "total_efficiency_1e-9_per_cm_per_sr": 1400, "lines": [{"frequency_cm-1": 38, "symmetry": "Ag", "area_percent_of_strongest": null, "kinetic_energy_and_motion": "Zn 52%, N 48%"}, {"frequency_cm-1": 53, "symmetry": "Bg", "area_percent_of_strongest": 34, "kinetic_energy_and_motion": "N 64%, Zn 36%; shifts N₃ groups"}, {"frequency_cm-1": 61, "symmetry": "Bg", "area_percent_of_strongest": 70, "kinetic_energy_and_motion": "N 62%, Zn 38%"}, {"frequency_cm-1": 64, "symmetry": "Ag", "area_percent_of_strongest": 26, "kinetic_energy_and_motion": "N 88%; shifts N₃ groups"}, {"frequency_cm-1": 81, "symmetry": "Ag", "area_percent_of_strongest": 30, "kinetic_energy_and_motion": "N 79%, Zn 21%; shifts N₃ groups"}, {"frequency_cm-1": 81, "symmetry": "Bg", "area_percent_of_strongest": 16, "kinetic_energy_and_motion": "N 73%, Zn 27%; shifts N₃ groups"}, {"frequency_cm-1": 97, "symmetry": "Bg", "area_percent_of_strongest": 8, "kinetic_energy_and_motion": "N 56%, Zn 44%"}, {"frequency_cm-1": 97, "symmetry": "Ag", "area_percent_of_strongest": 75, "kinetic_energy_and_motion": "Zn 55%, N 45%"}, {"frequency_cm-1": 112, "symmetry": "Bg", "area_percent_of_strongest": 31, "kinetic_energy_and_motion": "N 88%"}, {"frequency_cm-1": 124, "symmetry": "Ag", "area_percent_of_strongest": 16, "kinetic_energy_and_motion": "N 73%, Zn 27%"}, {"frequency_cm-1": 129, "symmetry": "Bg", "area_percent_of_strongest": 13, "kinetic_energy_and_motion": "N 75%, Zn 25%"}, {"frequency_cm-1": 134, "symmetry": "Ag", "area_percent_of_strongest": 84, "kinetic_energy_and_motion": "N 79%, Zn 21%"}, {"frequency_cm-1": 146, "symmetry": "Ag", "area_percent_of_strongest": 100, "kinetic_energy_and_motion": "N 89%; turns N₃ groups"}, {"frequency_cm-1": 147, "symmetry": "Ag", "area_percent_of_strongest": 10, "kinetic_energy_and_motion": "N 83%, Zn 17%"}, {"frequency_cm-1": 149, "symmetry": "Bg", "area_percent_of_strongest": 7, "kinetic_energy_and_motion": "N 82%, Zn 18%"}, {"frequency_cm-1": 153, "symmetry": "Bg", "area_percent_of_strongest": 22, "kinetic_energy_and_motion": "N 82%, Zn 18%"}, {"frequency_cm-1": 210, "symmetry": "Ag", "area_percent_of_strongest": 9, "kinetic_energy_and_motion": "N 89%; turns N₃ groups"}, {"frequency_cm-1": 211, "symmetry": "Bg", "area_percent_of_strongest": 3, "kinetic_energy_and_motion": "N 94%; turns N₃ groups"}, {"frequency_cm-1": 290, "symmetry": "Bg", "area_percent_of_strongest": 3, "kinetic_energy_and_motion": "N 72%, Zn 28%; shifts N₃ groups"}, {"frequency_cm-1": 293, "symmetry": "Ag", "area_percent_of_strongest": 15, "kinetic_energy_and_motion": "N 75%, Zn 25%; shifts N₃ groups"}, {"frequency_cm-1": 336, "symmetry": "Ag", "area_percent_of_strongest": 7, "kinetic_energy_and_motion": "N 75%, Zn 25%; shifts N₃ groups"}, {"frequency_cm-1": 337, "symmetry": "Bg", "area_percent_of_strongest": "<1", "kinetic_energy_and_motion": "N 73%, Zn 27%; shifts N₃ groups"}, {"frequency_cm-1": 354, "symmetry": "Bg", "area_percent_of_strongest": 2, "kinetic_energy_and_motion": "N 95%; stretches Zn–N"}, {"frequency_cm-1": 355, "symmetry": "Ag", "area_percent_of_strongest": 2, "kinetic_energy_and_motion": "N 93%; stretches Zn–N"}, {"frequency_cm-1": 422, "symmetry": "Bg", "area_percent_of_strongest": 2, "kinetic_energy_and_motion": "N 85%, Zn 15%; stretches Zn–N"}, {"frequency_cm-1": 427, "symmetry": "Ag", "area_percent_of_strongest": "<1", "kinetic_energy_and_motion": "N 86%; stretches Zn–N"}, {"frequency_cm-1": 591, "symmetry": "Ag", "area_percent_of_strongest": "<1", "kinetic_energy_and_motion": "N 100%; bends N₃ groups"}, {"frequency_cm-1": 593, "symmetry": "Bg", "area_percent_of_strongest": "<1", "kinetic_energy_and_motion": "N 100%; bends N₃ groups"}, {"frequency_cm-1": 600, "symmetry": "Ag", "area_percent_of_strongest": 1, "kinetic_energy_and_motion": "N 100%; bends N₃ groups"}, {"frequency_cm-1": 600, "symmetry": "Bg", "area_percent_of_strongest": "<1", "kinetic_energy_and_motion": "N 100%; bends N₃ groups"}, {"frequency_cm-1": 685, "symmetry": "Ag", "area_percent_of_strongest": 4, "kinetic_energy_and_motion": "N 100%; bends N₃ groups"}, {"frequency_cm-1": 686, "symmetry": "Bg", "area_percent_of_strongest": "<1", "kinetic_energy_and_motion": "N 100%; bends N₃ groups"}, {"frequency_cm-1": 710, "symmetry": "Ag", "area_percent_of_strongest": "<1", "kinetic_energy_and_motion": "N 98%; bends N₃ groups"}, {"frequency_cm-1": 711, "symmetry": "Bg", "area_percent_of_strongest": 1, "kinetic_energy_and_motion": "N 98%; bends N₃ groups"}, {"frequency_cm-1": 1335, "symmetry": "Ag", "area_percent_of_strongest": 28, "kinetic_energy_and_motion": "N 100%; stretches N–N"}, {"frequency_cm-1": 1347, "symmetry": "Bg", "area_percent_of_strongest": 14, "kinetic_energy_and_motion": "N 100%; stretches N–N symmetrically"}, {"frequency_cm-1": 1382, "symmetry": "Ag", "area_percent_of_strongest": 60, "kinetic_energy_and_motion": "N 100%; stretches N–N symmetrically"}, {"frequency_cm-1": 1383, "symmetry": "Bg", "area_percent_of_strongest": 2, "kinetic_energy_and_motion": "N 100%; stretches N–N symmetrically"}, {"frequency_cm-1": 2205, "symmetry": "Ag", "area_percent_of_strongest": 10, "kinetic_energy_and_motion": "N 100%; stretches N–N antisymmetrically"}, {"frequency_cm-1": 2224, "symmetry": "Bg", "area_percent_of_strongest": 16, "kinetic_energy_and_motion": "N 100%; stretches N–N antisymmetrically"}, {"frequency_cm-1": 2257, "symmetry": "Ag", "area_percent_of_strongest": 32, "kinetic_energy_and_motion": "N 100%; stretches N–N antisymmetrically"}, {"frequency_cm-1": 2278, "symmetry": "Bg", "area_percent_of_strongest": 5, "kinetic_energy_and_motion": "N 100%; stretches N–N antisymmetrically"}], "optical_modes_by_where_symmetry_allows_them": {"Raman": "21Ag + 21Bg", "infrared": "20Au + 19Bu"}, "mean_electronic_permittivity": 3.03}, "structure": {"cell": {"a": 3.433, "b": 16.053, "c": 7.275, "beta": 111.31}, "sites": [["Zn", "4e", 0.0558, 0.0847, 0.1026], ["N", "4e", 0.1604, 0.5378, 0.6741], ["N", "4e", 0.1965, 0.74, 0.6392], ["N", "4e", 0.2962, 0.7016, 0.2324], ["N", "4e", 0.3633, 0.0961, 0.5355], ["N", "4e", 0.3938, 0.6386, 0.3318], ["N", "4e", 0.4065, 0.5677, 0.8233]], "relaxed_in": "r²SCAN+rVV10", "starting_structure": "a calculated one from the Materials Project"}, "ground_state": {"method": "r²SCAN+rVV10", "program": "dft", "energy_above_hull_meV_per_atom": 405, "magnetic_order": "none"}, "notes_on_the_results": {"notes": ["Its lines under 50 cm⁻¹ aren't counted among the strongest, in the shares or in the efficiencies. They lie close to the laser's own line, and their areas go nearly as the inverse square of an unsure frequency. As calculated, and in percent of the strongest line above 50 cm⁻¹, the area is 22 at 38 cm⁻¹.", "The line at 134 cm⁻¹ is 84% as strong as the strongest, so a small error could make them change places.", "For the three strongest lines above 50 cm⁻¹, the sites with at least 15% of the kinetic energy are: N4 (59%) in the Ag line at 146 cm⁻¹; N4 (27%), Zn (21%), N1 (18%) and N2 (18%) in the Ag line at 134 cm⁻¹; Zn (55%) and N2 (28%) in the Ag line at 97 cm⁻¹. An element's sites are numbered in the structure's order.", "In its harmonic spectrum, by frozen waves, a mode at Γ or on the zone's boundary is too soft, beside the calculation's noise, to be sure of its frequency or that it's real."]}, "run_times": {"this_property": ["r²SCAN+rVV10 finite-difference Γ-point phonons with their ground state (28 atoms, 28 k-points): 9 s on one H100 GPU.", "r²SCAN DFPT permittivity and Born charges with their ground state (28 atoms, 28 k-points, further k-points of its own for the field's response): 14 s on 16 vCPUs (AMD EPYC).", "r²SCAN DFPT Raman tensors and χ⁽²⁾ with their ground state (28 atoms, 15 k-points, 36-point k-mesh for the density and further k-points of its own for the field's response): 84 s on 16 vCPUs (AMD EPYC).", "Together these used 26 vCPU-minutes and 9 s of an H100."]}}